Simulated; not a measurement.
{"formula": "BaLa5Se8", "space_group": "I-4", "property": "relaxed structure and formation energy", "method": {"name": "r²SCAN+rVV10", "program": "dft"}, "notes": ["A learned potential took the relaxation's first steps, and DFT finished it. No distortion of lower symmetry was looked for, except any that an order of spins or orbitals brings, so the crystal may be unstable against one.", "The hull is built from a list of measured and predicted phases of these elements, in the same method. Most of those were relaxed by a learned potential and then loosely by DFT, which in a few left the potential's cell as it was.", "The states at the Fermi level are averaged over about 0.1 eV.", "A label such as La1 counts that element's sites, in the structure's order.", "The formation energy is relative to bcc Ba, double hcp La and trigonal Se.", "Our list of phases has no other structure of this formula, so none was compared."], "values": {"formation_energy_eV_per_atom": -2.351, "energy_above_hull_meV_per_atom": 7, "cohesive_energy_eV_per_atom": 5.56, "band_gap_eV": 0.0, "states_at_fermi_level_per_eV_per_atom": 0.65, "unenhanced_sommerfeld_coefficient_mJ_per_K2_per_mol_of_atoms": 1.54, "density_g_per_cm3": 6.34, "volume_Å3_per_atom": 27.39, "magnetic_order": "none", "dimensions_of_bonding": 3, "is_polar": false, "nearest_neighbours_Å": {"La–Se": 3.03, "Ba–Se": 3.18}, "neighbours": {"Ba": "8 Se (4 at 3.18 and 4 at 3.32 Å)", "La1": "8 Se (4 at 3.07 and 4 at 3.22 Å)", "La2": "8 Se at 3.03 to 3.29 Å", "Se1": "5 La at 3.03 to 3.29 Å and 1 Ba at 3.32 Å", "Se2": "5 La at 3.06 to 3.25 Å and 1 Ba at 3.18 Å"}, "lowest_mixture_of_other_formulas": [{"formula": "BaLa2Se4", "space_group": "I-42d", "share_of_atoms": 0.5, "formation_energy_eV_per_atom": -2.383, "structure_is_from": "the Materials Project"}, {"formula": "La2Se3", "space_group": "Pnma", "share_of_atoms": 0.357, "formation_energy_eV_per_atom": -2.356, "structure_is_by_analogy": true}, {"formula": "LaSe", "space_group": "Fm-3m", "share_of_atoms": 0.143, "formation_energy_eV_per_atom": -2.274, "structure_is_from": "the Materials Project"}], "energy_above_that_mixture_meV_per_atom": 7}, "structure": {"cell": {"a": 9.173, "c": 9.114}, "sites": [["Ba", "2a", 0, 0, 0], ["La", "2c", 0, 0.5, 0.25], ["La", "8g", 0.1273, 0.2509, 0.6275], ["Se", "8g", 0.0748, 0.179, 0.3076], ["Se", "8g", 0.0777, 0.3338, 0.9484]], "relaxed_in": "r²SCAN+rVV10", "before_relaxation": {"source": "a guess, made by putting other elements into another crystal's structure, and relaxing or resizing it with learned potentials", "space_group": "I-4", "cell": {"a": 9.225, "c": 9.149}, "sites": [["Ba", "2a", 0, 0, 0], ["La", "2c", 0, 0.5, 0.25], ["La", "8g", 0.1282, 0.2523, 0.6265], ["Se", "8g", 0.071, 0.1813, 0.3092], ["Se", "8g", 0.0785, 0.3329, 0.9461]]}}, "notes_on_the_results": {"notes": ["Through its 8 Se, Ba shares faces with 8 La, edges with 4 La, and corners with 8 La. Through its 8 Se, La1 shares faces with 8 La, edges with 4 Ba, and corners with 8 La. Through its 8 Se, La2 shares faces with 2 Ba and 6 La, edges with 4 La, and corners with 2 Ba and 6 La.", "The relaxed crystal is itself among the listed phases, one built by analogy with a form of KLa₅Se₈.", "No lower state came from starting with parallel spins.", "Its Fermi level lies about 0.4 eV above a gap of about 2.1 eV, with 1 electron between them for every 14 atoms."], "on_the_method": {"known_error": "On compounds with a large volume per atom in our tests, it missed measured formation enthalpies by 0.06 eV per atom and volumes by 1.7% on average. Its competing phases and elements may have used any of our builds. Put on one zero, their energies agreed within 0.13 meV per atom in nine of ten, but about one magnetic run in fifty ended in another state."}}, "run_times": {"relaxation_and_ground_state": ["The learned potential PET-MAD, first guess at the structure, which DFT may not use (14 atoms): 11 s on 4 vCPUs (AMD EPYC).", "r²SCAN+rVV10 single point, 2 runs (14 atoms): 21 s (96 k-points, light settings) and 31 s (3×3×3 k-mesh, spin-polarised) on 4 vCPUs (AMD EPYC).", "r²SCAN+rVV10 single point, 3 runs (14 atoms): from 11 s (256 k-points) to 18 s (96 k-points, spin-polarised, light settings) on 16 vCPUs (AMD EPYC), summing to 43 s.", "r²SCAN+rVV10 relaxation (14 atoms, 96 k-points, 4 steps): 19 s on 16 vCPUs (AMD EPYC).", "r²SCAN+rVV10 single point with band energies (14 atoms, 108 k-points, bands at 89 k-points): 28 s on 16 vCPUs (AMD EPYC).", "Together these used 28 vCPU-minutes."]}}